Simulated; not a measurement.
{"formula": "Ta6Mo5Mn", "space_group": "Immm", "property": "electric field gradients and quadrupole couplings", "method": {"name": "r²SCAN", "program": "dft", "known_error": "In our tests on 74 crystals, none a known magnet or with a U, 83 quadrupole couplings lay typically 10% from the measured ones, but small ones can be far off, and in four salts with nearly degenerate d orbitals Fe's Mössbauer splittings were mostly 1.6 to 3 times too large."}, "notes": ["The gradients are for atoms at rest. Vzz is the tensor's principal value of largest size. A coupling is the size of eQVzz/h, for the isotope's tabulated quadrupole moment Q (Stone, IAEA, INDC(NDS)-0833, 2021). A site's number counts its element's sites in the structure's order.", "Spin–orbit coupling is left out, which can move the gradients at and beside Ta. In our tests it moved some heavy elements' by next to nothing, and Bi's in Bi₂Se₃ by over half.", "The gradients are those of the magnetic state, whose order, uneven filling of the orbitals or slight distortion can give a site a gradient or an asymmetry that the structure's symmetry forbids. Where it makes a site's atoms differ, the largest is given. An NQR line leaves out the hyperfine field of that order, which would split it.", "The remaining notes are on the crystal's structure and ground state.", "r²SCAN can give a metal moments that are too large, or that the real one lacks, and can choose the wrong order."], "caution": "Some of these results are doubtful; see the notes after them.", "values": {"sites": {"Ta1": {"Vzz_1e21_V_per_m2": 4.03, "asymmetry": 0.24, "isotope": "181Ta", "quadrupole_coupling_size_MHz": 309, "highest_NQR_line_MHz": 65.8}, "Ta2": {"Vzz_1e21_V_per_m2": 3.41, "asymmetry": 0.59, "isotope": "181Ta", "quadrupole_coupling_size_MHz": 261, "highest_NQR_line_MHz": 54.0}, "Mo1": {"Vzz_1e21_V_per_m2": 6.28, "asymmetry": 0.21, "isotope": "95Mo", "quadrupole_coupling_size_MHz": 3.34, "highest_NQR_line_MHz": 0.993}, "Mo2": {"Vzz_1e21_V_per_m2": -0.57, "asymmetry": 0.57, "isotope": "95Mo", "quadrupole_coupling_size_MHz": 0.303, "highest_NQR_line_MHz": 0.086}, "Mo3": {"Vzz_1e21_V_per_m2": -3.19, "asymmetry": 0.29, "isotope": "95Mo", "quadrupole_coupling_size_MHz": 1.7, "highest_NQR_line_MHz": 0.502}, "Mn": {"Vzz_1e21_V_per_m2": 0.35, "asymmetry": 0.49, "Vzz_axis": "at 70° to its shortest bond (to Ta)", "isotope": "55Mn", "quadrupole_coupling_size_MHz": 2.78, "highest_NQR_line_MHz": 0.801}}}, "structure": {"cell": {"a": 4.527, "b": 6.416, "c": 13.613}, "sites": [["Ta", "4g", 0, 0.2459, 0], ["Ta", "8l", 0, 0.252, 0.3323], ["Mo", "2b", 0, 0.5, 0.5], ["Mo", "4i", 0, 0, 0.1673], ["Mo", "4j", 0.5, 0, 0.3375], ["Mn", "2c", 0.5, 0.5, 0]], "relaxed_in": "r²SCAN", "starting_structure": "a calculated one from the Alexandria database"}, "ground_state": {"method": "r²SCAN", "program": "dft", "energy_above_hull_meV_per_atom": 25, "magnetic_order": "antiferromagnetic"}, "notes_on_the_results": {"notes": ["At Mn, a coarser mesh of k-points changes the gradient by 20%.", "By Löwdin's projections, Mn's d orbitals hold 5.65 electrons, and dxy + dx²−y² − (dxz + dyz)/2 − dz² is +0.03, with z along the axis of Vzz. These counts move charge from anions to cations, so they compare only between sites with like neighbours, and to about 0.03 electron. A positive imbalance makes Vzz more positive, but uneven p orbitals, which aren't counted, often outweigh it.", "At Ta1, Ta2, Mo1, Mo2 and Mo3, a coarser mesh of k-points may change the gradient by up to a quarter, or by 0.04 × 10²¹ V/m² where it is small."]}, "run_times": {"this_property": ["r²SCAN single point with electric field gradients, 2 runs (24 atoms, spin-polarised): 98 s (240 k-points) and 2.8 min (480 k-points) on 16 vCPUs (AMD EPYC).", "r²SCAN single point (24 atoms, 240 k-points, spin-polarised): 2.0 min on 16 vCPUs (AMD EPYC).", "Together these used 1.7 vCPU-hours."]}}